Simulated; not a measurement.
{"formula": "Ca6Sn2NH", "space_group": "Fm-3m", "property": "orbital make-up of the electronic states", "method": {"name": "r²SCAN, with Löwdin's projections of the states", "program": "our DFT code", "known_error": "In our tests on 61 crystals, our DFT code and VASP agreed within 0.05 eV on a centre and 1 point on a share nine times in ten, but another choice of orbitals often changes a share by 10 to 60% of itself, and typically moves a centre by 0.1 eV, or by 0.3 for an early metal's d and 0.7 for a metal's p."}, "notes": ["Our DFT code projects the states on free atoms' orbitals, made orthogonal by Löwdin's method, and our own script averages over energy, so counts and shares are approximate.", "A shell's centre is the mean energy of the middle 80% of its filled states, over all its element's atoms, and its marks are the means around their 10% and 90% points. Its count includes its share of the bonds, so a formally empty shell has one too.", "What a shell has below the lowest energy that is counted, as in the 2s bands of N, O and F, is left out, so its count can be short.", "Energies are from the valence-band top, and states are counted down to −12 eV, or −17 for Sn 5s. A shell may have gaps between its marks, so its centre is a mean and needn't be a level. Weight in a distant band can pull a mark far out, and the centre too.", "The shares of the highest filled and the lowest empty state are means over any states that are degenerate with them. Those within 0.3 eV can differ, since a flatter band nearby can outweigh that state.", "The rest of the states lies in shells that aren't named, such as most elements' outer s, or in no orbital, as between the atoms. Most metals' empty p shells aren't projected on, so their neighbours' counts and shares take in part of that weight.", "The empty d shell of Ca is projected on for the shares, and not for the counts.", "The d shell of Ca is wide enough to take in part of the neighbours' states, so its weight in the filled states can be too high.", "These states are calculated without spin–orbit coupling, which would split Sn 5p."], "structure": {"cell": {"a": 9.816}, "sites": [["Ca", "24e", 0.2402, 0, 0], ["Sn", "8c", 0.25, 0.25, 0.25], ["N", "4a", 0, 0, 0], ["H", "4b", 0.5, 0.5, 0.5]], "relaxed_in": "r²SCAN", "starting_structure": "a calculated one from the Alexandria database"}, "values": {"filled_shells": {"Sn 5s": {"electrons_per_atom": 1.7, "centre_eV": -6.61, "lower_mark_eV": -7.0, "upper_mark_eV": -5.4}, "Sn 5p": {"electrons_per_atom": 4.5, "centre_eV": -1.14, "lower_mark_eV": -2.3, "upper_mark_eV": -0.4}, "N 2p": {"electrons_per_atom": 4.9, "centre_eV": -2.61, "lower_mark_eV": -2.9, "upper_mark_eV": -1.6}, "H 1s": {"electrons_per_atom": 1.7, "centre_eV": -5.05, "lower_mark_eV": -5.3, "upper_mark_eV": -3.0}}, "shares_within_0.3_eV_of_the_valence_band_top_percent": {"Sn 5p": 68, "Ca 3d": 26, "the rest": 6}, "shares_within_0.3_eV_of_the_conduction_band_bottom_percent": {"Ca 3d": 80, "Sn 5p": 5, "N 2p": 1, "the rest": 14}, "shares_of_the_highest_filled_state_percent": {"Sn 5p": 79, "Ca 3d": 9, "N 2p": 1, "the rest": 11}, "shares_of_the_lowest_empty_state_percent": {"Ca 3d": 85, "the rest": 15}}, "ground_state": {"method": "r²SCAN", "program": "our DFT code", "energy_above_hull_meV_per_atom": 0, "magnetic_order": "none"}, "notes_on_the_results": {"notes": ["The remaining notes are on the crystal's structure and ground state.", "At its size, the gap in r²SCAN is typically 20 to 40% too narrow, by our tests, and can be under half the real one."]}, "run_times": {"this_property": ["Our DFT code, r²SCAN single point with density of states, 2 runs (10 atoms, 5×5×5 k-mesh, 10×10×10 k-mesh for the density of states): 9 to 11 s each on 16 vCPUs (Intel Xeon).", "Of these, the runs added for the analysis of the shells (methods run: r²SCAN) used 2.4 vCPU-minutes.", "Of these, the runs added for the analysis of the band edges (methods run: r²SCAN) used 2.9 vCPU-minutes.", "A calculation may also rest on runs that weren't added for it."]}}